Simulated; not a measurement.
{"formula": "In6S7", "space_group": "P2_1/m", "property": "point defect", "of": {"defect": "As on S's site", "site": ["S", "2e", 0.2381, 0.25, 0.2286]}, "method": {"name": "HSE06 supercell at one k-point, with the atoms held where r²SCAN left them after a search in PBEsol, and corrected for its size", "program": "VASP 6.6.1, with our DFT code for the band gap and the permittivities, and pydefect 0.10.1 for the correction", "known_error": "Only two deep acceptors' levels were checked, which were 0.06 and 0.13 eV deeper than measured."}, "notes": ["Only the nearest neighbours are listed, so longer bonds may be left out."], "caution": "Some of these results are doubtful; see the notes after them.", "structure": {"cell": {"a": 9.168, "b": 3.906, "c": 17.39, "beta": 101.98}, "sites": [["In", "2e", 0.0239, 0.25, 0.1035], ["In", "2e", 0.0711, 0.25, 0.6238], ["In", "2e", 0.327, 0.25, 0.9689], ["In", "2e", 0.4719, 0.25, 0.7768], ["In", "2e", 0.6442, 0.25, 0.4531], ["In", "2e", 0.8172, 0.25, 0.6875], ["S", "2e", 0.1163, 0.25, 0.8485], ["S", "2e", 0.1671, 0.25, 0.4971], ["S", "2e", 0.2381, 0.25, 0.2286], ["S", "2e", 0.537, 0.25, 0.0894], ["S", "2e", 0.5583, 0.25, 0.5898], ["S", "2e", 0.7511, 0.25, 0.324], ["S", "2e", 0.8313, 0.25, 0.9675]], "relaxed_in": "r²SCAN", "starting_structure": "a measured one from the Crystallography Open Database"}, "values": {"host_band_gap_eV": 0.81}, "ground_state": {"method": "r²SCAN", "program": "our DFT code", "energy_above_hull_meV_per_atom": 23, "magnetic_order": "none"}, "notes_on_the_results": {"notes": ["Charges from +1 to −1 were calculated, in a supercell of 78 atoms whose images lie 10.0 Å apart. There, at one mean-value k-point, away from Γ, VASP relaxed ten defect structures with PBEsol, and then, with r²SCAN, the best at each charge that the defect held. A relaxation stops, often at its first step in the second functional, once it is predicted to gain under 4 meV more in the first or 8 meV in the second, and that gain is counted. One that runs out of steps may have up to 50 meV left. The size correction (after Kumagai and Oba) uses a static permittivity of 20 to 69 by axis, from our DFT code's perturbation theory with r²SCAN. That functional gives this crystal a direct gap of only 0.46 eV, so the permittivity is a rough one, from a coarse k-mesh that avoids the points of high symmetry. Of three sites it is on the one that is lowest at a charge of −1, by 0.14 and 0.17 eV in PBEsol. Its other charges were started only there, and on another site its levels may differ. Of the seven sites that S has, only three were calculated.", "VASP then ran HSE06 on two of the defect's structures and on the perfect cell, with the atoms held. Those are the states that were stable in r²SCAN or might become so, and the hybrid hasn't tested any other charge. The valence-band top is the perfect cell's highest level, moved by r²SCAN's step from its k-point to the true top, and the gap of 0.8 eV is HSE06's by our DFT code.", "As the Fermi level rises through the gap, the defect's charge seems to go from +1 to −1. (+1/−1) isn't settled: at a charge of 0, the search for a trapped hole found only one that has at most a quarter of its orbital on any one atom, and whose depth this method can't give. Whatever that state's energy, the charges +1 and −1 cross 0.09 eV above the valence-band top and 0.72 eV below the conduction-band bottom, so the acceptor level is at least that deep. The charge of +1 may not be stable at all, since the state at a charge of 0 may lie lower.", "Counting from the valence-band top, the study from r²SCAN's energies, in the same gap, has (+1/−1) unsettled at 0.16 eV. Not all of that study's levels are settled.", "At a charge of −1, it has 4 In at 2.62 to 3.20 Å, where S had 4 In at 2.55 to 3.32 Å, and lies 0.3 Å off the site. At a charge of +1, it has 5 In at 2.65 to 3.08 Å, where S had 3 In at 2.55 to 2.61 Å, and lies 0.3 Å off the site.", "The remaining notes are on the crystal's structure and ground state.", "In r²SCAN, a gap as narrow as this crystal's is often half the real one, or less."]}, "run_times": {"this_property": ["Our DFT code, r²SCAN single point (26 atoms, 16 k-points): 12 s on 4 vCPUs (AMD EPYC).", "Our DFT code, r²SCAN single point (26 atoms, 72 k-points): 11 s on 16 vCPUs (AMD EPYC).", "Our DFT code, HSE06 single point with band energies (26 atoms, 30 k-points, bands at 2 k-points): 4.8 min on 32 vCPUs (AMD EPYC).", "Our DFT code, r²SCAN single point with band energies (26 atoms, 42 k-points, bands at 4 k-points): 11 s on 16 vCPUs (AMD EPYC).", "Our DFT code, r²SCAN DFPT permittivity and Born charges with their ground state (26 atoms, 18 k-points): 5.8 min on 16 vCPUs (AMD EPYC).", "Our DFT code, r²SCAN DFPT Γ-point phonons with their ground state (26 atoms, 18 k-points): 45 min on 16 vCPUs (AMD EPYC).", "pydefect, finite-size charge corrections, 14 runs: 2 to 4 s each on 4 vCPUs (AMD EPYC), summing to 41 s.", "Its runs, timed or not, include those on the perfect crystal, and the semilocal search for the defect's structures."]}}